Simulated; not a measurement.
{"formula": "Cu2TiS3", "space_group": "P2_1/m", "property": "orbital make-up of the electronic states", "method": {"name": "r²SCAN+rVV10, with Löwdin's projections of the states", "program": "our DFT code", "known_error": "In our tests on 61 crystals, our DFT code and VASP agreed within 0.05 eV on a centre and 1 point on a share nine times in ten, but another choice of orbitals often changes a share by 10 to 60% of itself, and typically moves a centre by 0.1 eV, or by 0.3 for an early metal's d and 0.7 for a metal's p."}, "notes": ["Our DFT code projects the states on free atoms' orbitals, made orthogonal by Löwdin's method, and our own script averages over energy, so counts and shares are approximate.", "A shell's centre is the mean energy of the middle 80% of its filled states, over all its element's atoms, and its marks are the means around their 10% and 90% points. Its count includes its share of the bonds, so a formally empty shell has one too.", "Energies are from the valence-band top, and states are counted down to −12 eV, or −17 for Ti 3d and S 3p. A shell may have gaps between its marks, so its centre is a mean and needn't be a level. Weight in a distant band can pull a mark far out, and the centre too.", "The shares of the highest filled and the lowest empty state are means over any states that are degenerate with them. Those within 0.3 eV can differ, since a flatter band nearby can outweigh that state.", "The rest of the states lies in shells that aren't named, such as most elements' outer s, or in no orbital, as between the atoms. Most metals' empty p shells aren't projected on, so their neighbours' counts and shares take in part of that weight.", "The remaining notes are on the crystal's structure and ground state.", "r²SCAN+rVV10 puts Cu's and Ag's filled d levels too high, so such a compound's gap is typically 0.6 to 1.1 eV too narrow, and can close."], "caution": "The crystal's structure or ground state is in some doubt; see the notes after the results.", "structure": {"cell": {"a": 6.623, "b": 3.481, "c": 9.39, "beta": 98.12}, "sites": [["Cu", "2e", 0.0766, 0.25, 0.4182], ["Cu", "2e", 0.6078, 0.25, 0.0771], ["Ti", "2e", 0.2399, 0.25, 0.7075], ["S", "2e", 0.5592, 0.25, 0.8272], ["S", "2e", 0.722, 0.25, 0.4802], ["S", "2e", 0.941, 0.25, 0.1789]], "relaxed_in": "r²SCAN+rVV10", "starting_structure": "a calculated one from the Alexandria database"}, "values": {"filled_shells": {"Cu 3d": {"electrons_per_atom": 9.6, "centre_eV": -2.91, "lower_mark_eV": -4.7, "upper_mark_eV": -1.4}, "Ti 3d": {"electrons_per_atom": 2.8, "centre_eV": -3.2, "lower_mark_eV": null, "upper_mark_eV": -1.1}, "S 3p": {"electrons_per_atom": 4.7, "centre_eV": -3.76, "lower_mark_eV": -5.9, "upper_mark_eV": -1.1}}, "shares_within_0.3_eV_of_the_valence_band_top_percent": {"S 3p": 45, "Cu 3d": 34, "Ti 3d": 19, "the rest": 2}, "shares_within_0.3_eV_of_the_conduction_band_bottom_percent": {"Ti 3d": 76, "S 3p": 13, "Cu 3d": 5, "the rest": 6}, "shares_of_the_highest_filled_state_percent": {"S 3p": 50, "Cu 3d": 33, "Ti 3d": 15, "the rest": 1}, "shares_of_the_lowest_empty_state_percent": {"Ti 3d": 79, "S 3p": 9, "Cu 3d": 4, "the rest": 7}}, "ground_state": {"method": "r²SCAN+rVV10", "program": "our DFT code", "energy_above_hull_meV_per_atom": 80, "magnetic_order": "none"}, "notes_on_the_results": {"notes": ["Part of Ti 3d lies far down, among the s bands, which pull its lower mark down to −7.9 eV, so that isn't given as a value.", "The remaining notes are on the crystal's structure and ground state.", "Another structure of this formula, one built by analogy with a form of Cu₂TiTe₃, in space group C2/m, lies 65 meV per atom below the crystal."]}, "run_times": {"this_property": ["Our DFT code, r²SCAN+rVV10 single point with density of states (12 atoms, 180 k-points, 864-point k-mesh for the density of states): 42 s on 16 vCPUs (Intel Xeon)."]}}